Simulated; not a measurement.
{"formula": "YSiO2N", "space_group": "C2/c", "property": "point defect", "of": {"defect": "N vacancy", "site": ["N", "8f", 0.0966, 0.3355, 0.123]}, "method": {"name": "r²SCAN supercell at one k-point, searched from several starting structures in PBEsol, corrected for its size, and set against HSE06's band edges", "program": "VASP 6.6.1, with our DFT code for the band edges and the permittivity, and pydefect 0.10.1 for the correction", "known_error": "Seven anion vacancies' levels were 0.6 eV from measured ones on average; formation energies were 0.5 eV off for Schottky and Frenkel pairs, nearly all in halides, and a like calculation of neutral oxygen vacancies was 0.8 eV off."}, "notes": ["The remaining notes are on the crystal's structure and ground state.", "The gap in r²SCAN is typically 20 to 30% too narrow, by our tests."], "caution": "Some of these results are doubtful; see the notes after them.", "structure": {"cell": {"a": 7.03, "b": 12.197, "c": 18.19, "beta": 90.86}, "sites": [["Y", "4a", 0, 0, 0], ["Y", "4e", 0, 0.0084, 0.25], ["Y", "4e", 0, 0.3186, 0.25], ["Y", "4e", 0, 0.6551, 0.25], ["Y", "8f", 0.0196, 0.3344, 0.5006], ["Si", "8f", 0.0798, 0.1722, 0.6288], ["Si", "8f", 0.205, 0.2106, 0.1211], ["Si", "8f", 0.2161, 0.4562, 0.125], ["O", "8f", 0.1383, 0.1535, 0.1982], ["O", "8f", 0.1435, 0.1555, 0.042], ["O", "8f", 0.1641, 0.4841, 0.7028], ["O", "8f", 0.1663, 0.483, 0.5465], ["O", "8f", 0.1942, 0.1769, 0.708], ["O", "8f", 0.1966, 0.175, 0.5516], ["N", "8f", 0.0421, 0.0524, 0.8732], ["N", "8f", 0.0538, 0.2888, 0.8746], ["N", "8f", 0.0966, 0.3355, 0.123]], "relaxed_in": "r²SCAN", "starting_structure": "a measured one from the Crystallography Open Database"}, "values": {"host_band_gap_eV": 5.77, "stable_charges": [3, 1, -1], "further_charges_may_be_stable": true, "transition_levels": [{"charges": "+3/+1", "above_valence_band_eV": 1.41, "below_conduction_band_eV": 4.36}, {"charges": "+1/-1", "above_valence_band_eV": 4.72, "below_conduction_band_eV": 1.04}], "formation_energy_with_fermi_level_at_valence_band_top_eV": {"+3": -4.94, "+2": -3.34, "+1": -2.12, "0": 2.89, "-1": 7.32}, "formation_energy_with_fermi_level_in_mid_gap_eV": 0.76, "growth_for_these_energies": {"favours_the_defect": "most", "chemical_potentials_from_elements_at_0_K_eV": {"N": -2.25}, "in_equilibrium_with": ["elemental Si", "solid Y₂O₃ from the Materials Project", "solid Y₂SiO₅ from the Materials Project"]}, "opposite_growth": {"chemical_potentials_from_elements_at_0_K_eV": {"N": -1.03}, "in_equilibrium_with": ["N₂ gas at 1000 K and 1 bar"], "adds_to_formation_energy_eV": 1.22}, "capture_of_a_carrier": {"charge_before": 3, "captures": "electron", "zero_phonon_line_eV": 4.17, "relaxation_energy_eV": 2.21, "mean_phonon_energy_meV": 56, "huang_rhys_factor": 39.6, "classical_barrier_to_nonradiative_capture_eV": 0.43, "emission_peak_if_radiative_eV": 1.96, "emission_width_at_300_K_eV": 0.93}}, "ground_state": {"method": "r²SCAN", "program": "our DFT code", "energy_above_hull_meV_per_atom": 0, "magnetic_order": "none"}, "notes_on_the_results": {"notes": ["By its imaginary polar vibration the perfect crystal would distort at 0 K, and these numbers are for the undistorted form.", "Charges from +3 to −3 were calculated, in a supercell of 180 atoms whose images lie 12.2 Å apart. There, at one mean-value k-point, away from Γ, VASP relaxed 21 defect structures with PBEsol, and then, with r²SCAN, the best at each charge that the defect held. A relaxation stops, often at its first step in the second functional, once it is predicted to gain under 4 meV more in the first or 8 meV in the second, and that gain is counted. One that runs out of steps may have up to 50 meV left. The size correction (after Kumagai and Oba) uses a static permittivity taken as 11 to 32 by axis. In our DFT code's perturbation theory with r²SCAN a polar vibration is imaginary, at 31i cm⁻¹, so the crystal has no static permittivity of its own, and that vibration is taken as real and very soft. Of three sites it is on the one that is lowest at a charge of +3, by 0.10 and 0.10 eV in PBEsol. Its other charges were started only there, and on another site its levels may differ.", "Aligned by the mean electrostatic potential, HSE06's valence-band top lies 0.67 eV below r²SCAN's, and its conduction-band bottom 0.31 eV above r²SCAN's, whose gap is 4.80 eV with the supercell's settings. Unless it is said below, a deep level stays put while those edges move, so its depth changes by that edge's shift.", "The level (+3/+1) takes more than one electron at once (negative U), and there the charge +2 lies 0.19 eV higher. The level (+1/−1) takes more than one electron at once (negative U), and there the charge 0 lies 0.29 eV higher.", "At a charge of +3, its 2 nearest Si (at first 1.70 Å away) move about 0.3 Å outwards. At a charge of +1, its 2 nearest Si (at first 1.70 Å away) move about 0.25 Å inwards. At a charge of −1, its 2 nearest Si (at first 1.70 Å away) move about 0.05 Å outwards. At a charge of −3, its 2 nearest Si (at first 1.70 Å away) move about 0.05 Å outwards.", "At a charge of +3 the defect can capture an electron from the conduction-band bottom, which frees 4.17 eV. The atoms then move, by 3.4 amu^½ Å in mass-weighted distance, and give 2.21 eV to phonons, so the emission peaks at 1.96 eV. Of that relaxation, 0.37 eV is the correction for the cell's size, mostly for the ions' polarisation beyond it. The motion and its forces are only those within the cell. By the forces that set off that motion, the phonons' mean energy is 56 meV, and so the Huang–Rhys factor is 40. That makes the band 0.83 eV wide at half its height in the cold, and 0.93 eV at 300 K. The two states' parabolas cross 0.43 eV up, which is the classical barrier to capture without light. Any error in HSE06's gap passes into these energies. This capture is at the level (+3/+2), 1.60 eV above the valence-band top and 4.17 eV below the conduction-band bottom. That isn't among the levels above, since the state at a charge of +2 misses being stable by 0.19 eV where it comes nearest. In that state, with one unpaired electron and 86% of the atoms' spin on two N, two Si and four O, its 2 nearest Si (at first 1.70 Å away) move about 0.05 Å inwards. Stiff modes rule the phonons' mean energy, so the Huang–Rhys factor is a lower bound. The electron is taken from its band's edge, though by this method it first traps itself in this crystal, by 0.35 eV, which would lower the zero-phonon line by as much. In our tests in GaN, this method's emission peaks were 0.15 to 0.9 eV too low.", "At a charge of −3, but for the move of the conduction-band bottom to HSE06's, electrons are bound hardly more deeply than in the perfect crystal, if at all, and may lie on the host. So that charge isn't counted. With the Fermi level at the valence-band top, O on N's site and a distant vacancy of O together cost 2.3 eV less, so there this vacancy may turn into such a pair. A separate search, for the crystal's doping limits, found this defect lower, with a formation energy at the valence-band top of 22.59 eV at a charge of −4, though perhaps on another site. So a stable charge or a level may be missing or wrong here. Whether a charge more negative than −1 is stable isn't known, since that turns on an energy that this method can't give.", "These numbers aren't settled, and are only for information. With the Fermi level at the valence-band top, the formation energy came out at 12.59 eV at a charge of −2 and 17.29 eV at −3. Counted from the valence-band top, the runs put the level (−1/−3) at 4.98 eV.", "N₂ and O₂ are taken as no richer than at 1000 K and 1 bar, and all else is at 0 K. With the Fermi level less than 2.12 eV above the valence-band top its energy is below zero, so it would form until it had pushed the Fermi level back.", "HSE06 often makes so wide a gap too narrow, by a few tenths of an eV or, in the widest, by over 2 eV, so levels may lie further from one edge or both than is given, and one just inside the true gap may be missed. The edges' error also passes into the formation energies of charged states, and of those with a shallow or localised carrier."]}, "run_times": {"this_property": ["Our DFT code, r²SCAN single point (60 atoms, 12 k-points): 6 s on 16 vCPUs (AMD EPYC).", "Our DFT code, HSE06 single point with band energies (60 atoms, 9 k-points, bands at 4 k-points): 9.0 min on 16 vCPUs (AMD EPYC).", "Our DFT code, r²SCAN single point with band energies (60 atoms, 30 k-points, bands at 4 k-points): 13 s on 16 vCPUs (AMD EPYC).", "Our DFT code, r²SCAN DFPT Γ-point phonons, permittivity and Born charges with their ground state (60 atoms, 12 k-points, further k-points of its own for the field's response): 3.6 min on 16 vCPUs (AMD EPYC).", "pydefect, finite-size charge corrections, 26 runs: 2 to 4 s each on 4 vCPUs, summing to 86 s.", "Its runs, timed or not, include those on the perfect crystal, and any on an element, but not those behind its hull of competing phases."]}}